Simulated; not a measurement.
{"material": "amorphous Ta₂O₅", "defect": "C in place of Ta", "method": "These results are calculated by density functional theory, in the hybrid HSE06 unless a key names another functional. The film is modelled by 6 periodic cells, with no surface, which were chosen from 8 for a low energy and a wide gap. First the learned potential PET-MAD-S 1.6 quenched them from the melt at about 70 K/ps, with springs to keep hot anions from pairing. r²SCAN then aged each by keeping whichever of over 100 local disturbances lowered it, and r²SCAN+rVV10 relaxed it to zero stress. Plain r²SCAN then relaxed its atoms once more. Each site is a random Ta atom of a cell. The film only relaxes about the defect, and isn't melted or annealed with it, so an impurity that was there during growth may be bonded otherwise. Our plane-wave PAW DFT code relaxed each charge at fixed volume and spin, first in r²SCAN (500 eV) from distorted starts and from the neighbouring charges' structures, and then in HSE06 (450 eV) from the best of those, at Γ. Spin–orbit coupling and zero-point motion are left out. Charged cells have Kumagai and Oba's correction, and vertical levels that of Gake et al., both in our own code, with the film's dielectric constants from perturbation theory in r²SCAN, at Γ in one to three of its cells.", "known_error": "In our tests, mostly on vacancies, H and main-group guests in oxides and nitrides, a site's thermodynamic level in HSE06 moved by 0.05 eV in VASP at the same structures (root mean square), by 0.2 in a cell four times as large, and by 0.2 with 60% more starts, which moved a mean of six sites by 0.1. Most hardly moved, and a few by 1 eV or more. Those starts moved HSE06's vertical levels by 0.4 eV, and formation energies in both HSE06 and r²SCAN by 0.2, apart from two sites in Si₃N₄. Where we compared them, HSE06's gaps of such cells lay from about 1.5 eV under measured ones (SiO₂ and AlN) to about 1 over (Nb₂O₅), so whether a level near an edge is in a real film's gap isn't settled.", "check_against_measurements": "In HSE06, eleven vertical levels in amorphous oxides were 0.9 eV from measured absorption, photoemission and detrapping energies (root mean square), which misses our bar of 0.6, though an absorption also has the attraction that these leave out. The error in a change was 1.2 eV, against 2.1 for predicting none. HSE06's thermodynamic levels in two silicate glasses failed against redox potentials in melts: under 80% of pairs were in order, and changes were worse than predicting none. A melt compensates each charge and these cells don't, and the errors follow the defect's charge, by about 1 eV for each unit.", "definitions": "A level is the Fermi level at which two relaxed charges are equal in energy, whatever barrier lies between them. A vertical level keeps the atoms of its first charge, and has no attraction between electron and hole. Each method's edges are its own highest filled and lowest empty levels of the same cell with nothing added. They can be tail states, and they and the film's own traps can lie on the miscoordinated atoms that a fast quench leaves. U is the level at which a charge gains an electron less that at which it loses one. It is given only at sites where every carrier is on or beside the defect, and the spin on the C changes in both steps with no bond between anions made or broken, so its mean needn't be the difference of the mean levels. A carrier counts as spread if under about half of it lies in a sphere of 15 atoms' volume. So small a cell can't hold a shallow, hydrogen-like state. A state with no unpaired electron is spin-restricted. Each method has its own state of each charge, which is the lowest that it found, except that one with a spread carrier has to be 0.7 eV lower to count, and one with a carrier trapped elsewhere 0.5 eV. Charges that weren't tried can be lower, as the film itself can trap further carriers. A bond is any contact within 0.45 Å of the covalent radii's sum that no third atom bridges at over 80°. Formation energies have the Fermi level at the method's own valence edge, and exchange atoms with graphite and bcc Ta. They leave out what the glass itself gained, where undoing the defect shows a gain. If the C held all the change, its formal valence would be the charge plus 5. An atom's spin or share is that in its Voronoi cell.", "charges_tried": ["0", "−1", "−2", "−3"], "site": "3 of 6", "place_angstrom": [9.15, 4.9, 10.83], "bonds_of_the_Ta_that_was_there_in_r2scan": "O at 1.78, O at 2.02, O at 2.04, O at 2.04, O at 2.06, O at 2.15, O at 2.50 Å", "the_host_cells_atoms_by_number_of_bonds_in_r2scan": {"O": {"2": 53, "3": 22}, "Ta": {"5": 11, "6": 16, "7": 3}}, "structure_before_relaxing_made_from_the_r2scan_host": {"lattice_angstrom": [[11.624, -0.407, 0.183], [-0.397, 11.579, -0.076], [0.184, -0.077, 10.814]], "positions_angstrom": {"O1": [2.91, 5.74, 5.23], "O2": [9.47, 3.87, 9.41], "O3": [9.46, 6.57, 5.04], "O4": [4.05, 11.35, 11.11], "O5": [1.87, 8.79, 4.01], "O6": [4.8, 4.68, 3.79], "O7": [8.58, 9.22, 6.25], "O8": [9.9, 10.97, 2.96], "O9": [0.18, 5.49, 5.6], "O10": [2.19, 9.93, 1.69], "O11": [-0.23, 8.32, 6.18], "O12": [9.39, 3.57, 1.46], "O13": [-0.16, 4.14, 3.32], "O14": [2.23, 11.22, 5.72], "O15": [3.24, 1.93, 1.43], "O16": [4.48, 6.99, 6.96], "O17": [4.44, 8.81, 9.88], "O18": [5.48, 8.97, 5.09], "O19": [1.56, 3.87, 1.14], "O20": [4.92, 6.21, 9.63], "O21": [5.24, 0.93, 8.6], "O22": [9.74, 9.31, 0.92], "O23": [8.48, 1.84, 3.33], "O24": [10.16, 2.31, 7.24], "O25": [7.59, 8.34, 3.46], "O26": [4.18, 1.59, 3.75], "O27": [10.09, -0.37, 7.92], "O28": [4.41, 3.44, 9.27], "O29": [1.49, 6.33, 2.96], "O30": [11.2, 1.51, 1.53], "O31": [-0.09, 6.08, 8.19], "O32": [5.13, 4.33, 6.66], "O33": [-0.27, 8.4, 2.58], "O34": [5.94, 2.55, 2.35], "O35": [7.23, 10.84, 2.43], "O36": [6.73, 3.68, 8.77], "O37": [1.76, 13.21, -1.05], "O38": [2.32, 7.27, 9.05], "O39": [6.88, 7.98, 7.79], "O40": [6.9, 8.16, 10.64], "O41": [7.65, 4.67, 3.51], "O42": [7.25, 4.02, 0.59], "O43": [9.58, 0.05, 10.85], "O44": [4.47, 10.83, 3.06], "O45": [11.07, 4.9, 0.4], "O46": [9.02, 6.4, 2.07], "O47": [0.69, 7.58, 11.17], "O48": [9.08, 4.74, 6.98], "O49": [2.39, 8.75, 6.8], "O50": [6.99, 10.84, 4.9], "O51": [8.37, 1.56, 9.04], "O52": [4.29, 4.05, 0.85], "O53": [3.9, 2.04, 6.41], "O54": [9.53, 7.35, 7.84], "O55": [-0.35, 10.74, 5.89], "O56": [5.95, 5.96, 11.87], "O57": [0.88, 0.93, 7.91], "O58": [3.18, -1.08, 8.9], "O59": [7.08, 11.04, 7.51], "O60": [3.07, 7.34, 1.13], "O61": [5.25, 8.53, 2.11], "O62": [0.72, -0.31, 0.19], "O63": [7.61, 5.75, 9.79], "O64": [0.04, 9.92, 8.49], "O65": [0.96, 2.04, 5.49], "O66": [4.92, 9.73, 7.63], "O67": [6.52, 6.42, 5.03], "O68": [2.02, 0.41, 3.39], "O69": [6.92, -0.78, 10.13], "O70": [1.96, 4.55, 9.61], "O71": [7.03, 2.34, 6.74], "O72": [9.84, 0.5, 5.37], "O73": [8.9, 9.35, 9.11], "O74": [9.72, 6.78, 10.38], "O75": [2.49, 3.43, 3.85], "Ta76": [10.29, 7.63, 1.27], "Ta77": [10.3, 11.22, 1.13], "Ta78": [0.98, 6.12, 9.67], "Ta79": [8.75, 0.09, 3.91], "Ta80": [5.81, 4.73, 10.26], "Ta81": [4.82, 5.68, 5.52], "Ta82": [10.14, 9.24, 7.38], "Ta83": [10.43, 6.03, 6.7], "Ta84": [1.26, 9.54, 5.57], "Ta85": [11.37, 3.35, 1.74], "Ta86": [1.44, 5.05, 4.26], "Ta87": [5.32, 2.56, 7.62], "Ta88": [5.12, -0.74, 9.55], "Ta89": [1.64, 8.18, 2.1], "Ta90": [2.95, 3.08, 10.59], "Ta91": [7.98, 7.63, 9.27], "Ta92": [4.91, 7.6, 0.51], "Ta93": [6.03, 9.7, 3.36], "Ta94": [8.53, -0.27, 9.2], "Ta95": [7.65, 3.27, 2.39], "Ta96": [1.54, -0.26, 9.19], "Ta97": [6.67, 9.5, 6.53], "Ta98": [4.18, 3.25, 2.73], "Ta99": [2.67, 1.37, 5.02], "Ta100": [3.47, 0.06, 2.2], "Ta101": [11.16, 0.83, 6.7], "Ta102": [8.04, 6.6, 3.88], "Ta103": [8.47, 3.08, 7.84], "Ta104": [3.69, 8.22, 8.07], "C105": [9.15, 4.9, 10.83]}}, "gap_in_hse06_ev": 4.79, "gap_in_r2scan_ev": 3.71, "levels": [{"charges": "0/−1", "above_valence_edge_in_hse06_ev": 0.9, "below_conduction_edge_in_hse06_ev": 3.9, "above_valence_edge_in_r2scan_ev": 0.24, "notes_on_hse06": ["Here a carrier lies mainly on the film's atoms beyond the defect's first neighbours at charge 0, in a trap that the film has anyway or that the defect made."]}, {"charges": "−1/−2", "above_valence_edge_in_hse06_ev": 4.61, "below_conduction_edge_in_hse06_ev": 0.18, "above_valence_edge_in_r2scan_ev": 4.24, "notes_on_hse06": ["Here a carrier lies mainly on the film's atoms beyond the defect's first neighbours at charge −2, in a trap that the film has anyway or that the defect made."]}, {"charges": "−2/−3", "above_valence_edge_in_hse06_ev": 3.34, "below_conduction_edge_in_hse06_ev": 1.46, "above_valence_edge_in_r2scan_ev": 1.92, "notes_on_hse06": ["Here a carrier lies mainly on the film's atoms beyond the defect's first neighbours at charge −2, in a trap that the film has anyway or that the defect made."]}, {"charges": "−1/−3", "above_valence_edge_in_hse06_ev": 3.97, "below_conduction_edge_in_hse06_ev": 0.82, "above_valence_edge_in_r2scan_ev": 3.08}], "states_in_hse06": [{"charge": "0", "unpaired_electrons": 1, "carriers": "some trapped elsewhere in the film", "lowest_of_the_charges_tried_at_fermi_levels": "below 0.90 eV", "formation_energy_in_r2scan_ev": 8.22, "bonds_of_the_added_C": "O at 1.24, O at 1.29, O at 1.31 Å", "atoms_with_most_spin": [{"atom": "O56", "spin": 0.78, "from_the_added_atom_angstrom": 3.7, "bonds": "Ta at 2.03, Ta at 2.12 Å"}, {"atom": "O40", "spin": 0.15, "from_the_added_atom_angstrom": 4.8, "bonds": "Ta at 1.94, Ta at 1.95 Å"}], "other_minima": [{"uncorrected_energy_over_this_in_hse06_ev": 0.23, "unpaired_electrons": 1}], "unpaired_electrons_tried_in_either_method": [1], "starts": {"HSE06": 3, "r²SCAN": 14}, "largest_force_ev_per_angstrom": 0.031, "relaxed_positions_of_atoms_that_moved_over_0.15_angstrom": {"O1": [2.89, 5.32, 5.71], "O2": [9.26, 3.8, 9.71], "O3": [9.24, 6.51, 5.3], "O5": [1.92, 8.86, 4.39], "O6": [4.49, 4.91, 3.61], "O8": [10.13, 11.77, 2.9], "O10": [2.53, 9.94, 1.91], "O11": [-0.3, 8.29, 6.35], "O12": [9.37, 3.68, 1.09], "O13": [0.1, 4.26, 3.14], "O15": [3.45, 1.95, 1.24], "O16": [4.59, 6.98, 6.77], "O17": [4.22, 8.79, 9.97], "O18": [5.58, 9.25, 5.15], "O19": [2.23, 3.99, 1.55], "O20": [4.8, 6.34, 9.6], "O22": [10.16, 9.62, 1.27], "O23": [8.33, 2.52, 4.15], "O25": [7.3, 8.25, 3.07], "O26": [4.2, 1.63, 3.61], "O28": [4.3, 3.63, 9.03], "O29": [1.98, 6.39, 3.44], "O30": [11.5, 1.9, 1.07], "O31": [-0.25, 5.89, 8.26], "O32": [5.41, 4.24, 6.42], "O33": [0.49, 8.21, 2.1], "O34": [5.93, 2.97, 2.51], "O35": [7.93, 12.97, 1.88], "O36": [6.66, 3.56, 8.72], "O37": [1.9, 13.32, -1.19], "O38": [2.4, 6.79, 8.9], "O39": [6.81, 7.96, 8.05], "O40": [6.7, 8.08, 10.89], "O41": [7.93, 4.98, 3.03], "O42": [7.36, 3.81, 0.35], "O43": [9.81, 0.01, 10.69], "O44": [4.85, 10.98, 2.74], "O45": [11.42, 5.37, 0.83], "O46": [9.61, 7.08, 2.67], "O47": [0.3, 7.89, 10.29], "O48": [9.02, 4.68, 7.18], "O49": [2.42, 8.67, 7.13], "O50": [7.28, 10.87, 3.67], "O52": [4.54, 4.09, 0.65], "O53": [3.97, 1.96, 6.29], "O54": [9.48, 7.33, 8.06], "O57": [0.7, 1.1, 7.98], "O58": [3.18, -0.77, 8.77], "O60": [2.9, 7.14, 1.02], "O61": [4.69, 8.37, 2.33], "O62": [0.92, -0.11, 0.19], "O63": [7.36, 5.79, 9.47], "O64": [0.09, 10.05, 8.4], "O65": [0.86, 1.89, 5.42], "O66": [4.83, 9.58, 7.76], "O67": [6.44, 6.46, 4.83], "O68": [2.15, 0.41, 3.31], "O70": [1.57, 4.3, 10.1], "O72": [9.67, 0.49, 5.41], "O74": [9.32, 7.07, 10.85], "O75": [2.49, 3.3, 4.04], "Ta76": [10.5, 7.82, 1.18], "Ta77": [10.52, 11.6, 1.08], "Ta78": [0.82, 6.2, 9.7], "Ta79": [8.87, 0.71, 3.74], "Ta80": [5.85, 4.75, 10.02], "Ta82": [10.06, 9.21, 7.51], "Ta83": [10.32, 6.01, 6.82], "Ta84": [1.26, 9.55, 5.95], "Ta85": [11.93, 3.69, 1.53], "Ta86": [1.5, 5.01, 4.5], "Ta88": [5.06, -0.72, 9.41], "Ta89": [2.22, 8.19, 2.51], "Ta90": [3.08, 3.16, 10.49], "Ta91": [8.02, 7.53, 9.58], "Ta92": [4.69, 7.62, 0.49], "Ta93": [5.95, 9.51, 3.38], "Ta95": [7.74, 3.15, 2.44], "Ta96": [1.55, -0.08, 9.15], "Ta97": [6.67, 9.3, 6.79], "Ta98": [4.0, 3.34, 2.65], "Ta100": [3.68, 0.13, 2.11], "Ta104": [3.8, 7.87, 8.18], "C105": [8.82, 3.73, 10.86]}}, {"charge": "−1", "unpaired_electrons": 0, "lowest_of_the_charges_tried_at_fermi_levels": "above 0.90 eV and below 3.97 eV", "formation_energy_in_r2scan_ev": 8.46, "correction_included_in_hse06_ev": 0.31, "bonds_of_the_added_C": "O at 1.24, O at 1.29, O at 1.31 Å", "unpaired_electrons_tried_in_either_method": [0], "starts": {"HSE06": 2, "r²SCAN": 13}, "largest_force_ev_per_angstrom": 0.021, "relaxed_positions_of_atoms_that_moved_over_0.15_angstrom": {"O1": [2.9, 5.29, 5.7], "O2": [9.31, 3.84, 9.73], "O3": [9.25, 6.53, 5.28], "O5": [1.98, 8.88, 4.38], "O6": [4.5, 4.87, 3.61], "O8": [10.16, 11.79, 2.9], "O10": [2.54, 9.94, 1.89], "O11": [-0.27, 8.31, 6.32], "O12": [9.44, 3.7, 1.12], "O13": [0.1, 4.28, 3.12], "O16": [4.61, 6.99, 6.75], "O17": [4.29, 8.78, 9.94], "O18": [5.61, 9.27, 5.14], "O19": [2.23, 4.04, 1.52], "O20": [4.8, 6.35, 9.54], "O22": [10.21, 9.62, 1.28], "O23": [8.34, 2.53, 4.15], "O25": [7.35, 8.28, 3.07], "O26": [4.21, 1.63, 3.61], "O28": [4.27, 3.65, 9.0], "O29": [2.02, 6.39, 3.43], "O30": [11.54, 1.91, 1.04], "O31": [-0.23, 5.91, 8.23], "O32": [5.45, 4.25, 6.43], "O33": [0.51, 8.19, 2.1], "O34": [5.94, 2.94, 2.49], "O35": [7.98, 12.99, 1.87], "O37": [1.95, 13.28, -1.23], "O38": [2.42, 6.79, 8.86], "O39": [6.84, 7.95, 8.0], "O40": [6.76, 8.22, 10.82], "O41": [7.94, 4.98, 3.03], "O42": [7.42, 3.83, 0.39], "O43": [9.85, 0.0, 10.68], "O44": [4.86, 10.98, 2.75], "O45": [11.45, 5.4, 0.81], "O46": [9.63, 7.06, 2.64], "O47": [0.35, 7.9, 10.28], "O48": [9.04, 4.71, 7.18], "O49": [2.45, 8.68, 7.13], "O50": [7.31, 10.9, 3.67], "O52": [4.53, 3.87, 0.59], "O54": [9.51, 7.36, 8.02], "O57": [0.71, 1.1, 8.0], "O58": [3.2, -0.81, 8.79], "O60": [2.94, 7.2, 0.99], "O61": [4.74, 8.37, 2.35], "O62": [0.96, -0.11, 0.2], "O63": [7.37, 5.82, 9.51], "O64": [0.08, 10.06, 8.42], "O66": [4.86, 9.6, 7.73], "O67": [6.44, 6.45, 4.79], "O70": [1.57, 4.3, 10.06], "O74": [9.36, 7.12, 10.81], "O75": [2.47, 3.28, 4.0], "Ta76": [10.54, 7.82, 1.16], "Ta77": [10.55, 11.6, 1.07], "Ta78": [0.85, 6.2, 9.67], "Ta79": [8.9, 0.73, 3.74], "Ta80": [5.83, 4.81, 10.07], "Ta81": [4.86, 5.59, 5.41], "Ta84": [1.32, 9.55, 5.93], "Ta85": [11.93, 3.7, 1.51], "Ta86": [1.52, 5.0, 4.48], "Ta89": [2.26, 8.17, 2.48], "Ta90": [3.06, 3.13, 10.48], "Ta91": [8.02, 7.56, 9.58], "Ta93": [5.98, 9.53, 3.37], "Ta95": [7.75, 3.15, 2.44], "Ta96": [1.56, -0.1, 9.16], "Ta97": [6.69, 9.33, 6.78], "Ta98": [4.01, 3.32, 2.61], "Ta100": [3.67, 0.12, 2.13], "Ta104": [3.85, 7.87, 8.19], "C105": [8.88, 3.76, 10.89]}}, {"charge": "−2", "unpaired_electrons": 1, "carriers": "some trapped elsewhere in the film", "formation_energy_in_r2scan_ev": 12.7, "correction_included_in_hse06_ev": 0.72, "bonds_of_the_added_C": "O at 1.25, O at 1.28, O at 1.31 Å", "atoms_with_most_spin": [{"atom": "Ta85", "spin": 0.3, "from_the_added_atom_angstrom": 3.8, "bonds": "O at 1.87, O at 1.92, O at 1.92, O at 1.97, O at 2.23, O at 2.80 Å"}, {"atom": "Ta90", "spin": 0.28, "from_the_added_atom_angstrom": 5.8, "bonds": "O at 1.82, O at 1.97, O at 2.00, O at 2.08, O at 2.10, O at 2.15 Å"}], "other_minima": [{"uncorrected_energy_over_this_in_hse06_ev": 0.54, "unpaired_electrons": 1, "carriers": "on or beside the defect"}], "unpaired_electrons_tried_in_either_method": [1], "starts": {"HSE06": 2, "r²SCAN": 18}, "largest_force_ev_per_angstrom": 0.031, "relaxed_positions_of_atoms_that_moved_over_0.15_angstrom": {"O1": [2.94, 5.24, 5.68], "O2": [9.26, 3.86, 9.69], "O3": [9.27, 6.52, 5.27], "O5": [1.98, 8.94, 4.35], "O6": [4.58, 4.83, 3.62], "O8": [10.17, 11.72, 2.93], "O10": [2.53, 9.95, 1.86], "O11": [-0.26, 8.31, 6.32], "O12": [9.39, 3.71, 1.07], "O13": [0.28, 4.27, 3.04], "O14": [2.17, 11.29, 5.88], "O16": [4.61, 6.97, 6.76], "O18": [5.61, 9.26, 5.14], "O19": [2.48, 4.21, 1.56], "O20": [4.78, 6.35, 9.54], "O22": [10.17, 9.61, 1.29], "O23": [8.38, 2.52, 4.13], "O25": [7.35, 8.27, 3.06], "O28": [4.29, 3.67, 8.95], "O29": [2.09, 6.44, 3.47], "O30": [11.46, 1.9, 1.07], "O31": [-0.21, 5.9, 8.22], "O32": [5.5, 4.24, 6.42], "O33": [0.49, 8.18, 2.11], "O34": [6.0, 2.88, 2.49], "O35": [8.04, 12.96, 1.87], "O37": [2.0, 13.25, -1.24], "O38": [2.4, 6.88, 8.88], "O39": [6.82, 7.96, 8.01], "O40": [6.76, 8.18, 10.85], "O41": [7.92, 4.96, 3.04], "O42": [7.37, 3.84, 0.36], "O43": [9.82, -0.03, 10.67], "O44": [4.87, 10.95, 2.75], "O45": [11.5, 5.35, 0.78], "O46": [9.61, 7.04, 2.63], "O47": [0.32, 7.91, 10.29], "O48": [9.06, 4.69, 7.14], "O49": [2.48, 8.68, 7.09], "O50": [7.3, 10.89, 3.68], "O52": [4.65, 3.7, 0.54], "O54": [9.52, 7.34, 8.02], "O56": [5.83, 5.86, 11.73], "O57": [0.71, 1.1, 8.02], "O58": [3.19, -0.88, 8.86], "O60": [2.92, 7.22, 0.97], "O61": [4.73, 8.34, 2.35], "O62": [0.91, -0.11, 0.2], "O63": [7.35, 5.82, 9.49], "O64": [0.09, 10.06, 8.4], "O66": [4.87, 9.62, 7.73], "O67": [6.44, 6.48, 4.8], "O68": [2.17, 0.33, 3.42], "O70": [1.68, 4.38, 10.05], "O74": [9.36, 7.09, 10.81], "O75": [2.53, 3.26, 4.01], "Ta76": [10.52, 7.83, 1.17], "Ta77": [10.51, 11.63, 1.09], "Ta78": [0.86, 6.22, 9.67], "Ta79": [8.92, 0.7, 3.76], "Ta80": [5.81, 4.77, 10.04], "Ta81": [4.86, 5.57, 5.42], "Ta84": [1.33, 9.57, 5.93], "Ta85": [12.17, 3.65, 1.39], "Ta86": [1.53, 5.0, 4.43], "Ta89": [2.25, 8.18, 2.47], "Ta91": [8.01, 7.54, 9.58], "Ta93": [5.98, 9.51, 3.37], "Ta95": [7.8, 3.14, 2.41], "Ta96": [1.57, -0.09, 9.19], "Ta97": [6.7, 9.32, 6.78], "Ta98": [4.07, 3.31, 2.61], "Ta100": [3.66, 0.11, 2.16], "Ta104": [3.87, 7.89, 8.19], "C105": [8.82, 3.77, 10.86]}}, {"charge": "−3", "unpaired_electrons": 0, "carriers": "on or beside the defect", "lowest_of_the_charges_tried_at_fermi_levels": "above 3.97 eV", "formation_energy_in_r2scan_ev": 14.62, "correction_included_in_hse06_ev": 0.99, "bonds_of_the_added_C": "O at 1.12, Ta at 2.50 Å", "other_minima": [{"uncorrected_energy_over_this_in_hse06_ev": 0.26, "unpaired_electrons": 0}, {"uncorrected_energy_over_this_in_hse06_ev": 0.89, "unpaired_electrons": 0, "carriers": "some trapped elsewhere in the film"}], "unpaired_electrons_tried_in_either_method": [0, 2], "starts": {"HSE06": 3, "r²SCAN": 23}, "largest_force_ev_per_angstrom": 0.023, "relaxed_positions_of_atoms_that_moved_over_0.15_angstrom": {"O1": [2.87, 5.6, 5.39], "O2": [11.1, 2.76, 9.83], "O3": [9.43, 6.49, 5.2], "O5": [1.95, 8.75, 4.16], "O6": [4.67, 4.81, 3.66], "O12": [9.36, 3.53, 1.31], "O16": [4.58, 6.87, 6.9], "O17": [4.37, 8.88, 10.03], "O19": [1.43, 3.62, 1.06], "O20": [4.77, 6.44, 9.56], "O22": [10.01, 9.35, 0.98], "O23": [8.32, 1.93, 3.2], "O25": [7.59, 8.4, 3.62], "O28": [4.48, 3.54, 9.18], "O29": [1.63, 6.31, 3.07], "O30": [11.08, 1.56, 1.65], "O31": [-0.15, 6.03, 8.33], "O32": [5.25, 4.22, 6.47], "O34": [5.92, 2.65, 2.48], "O36": [6.78, 3.61, 8.61], "O37": [1.87, 13.32, -1.17], "O41": [7.64, 4.85, 3.2], "O42": [6.87, 3.72, 0.38], "O45": [11.37, 5.1, 0.63], "O46": [9.21, 6.67, 2.32], "O47": [0.82, 7.72, 11.13], "O48": [9.11, 4.69, 7.16], "O49": [2.59, 8.7, 6.92], "O56": [5.97, 5.93, 11.71], "O57": [0.77, 1.07, 7.92], "O58": [3.17, -0.82, 8.87], "O62": [0.76, -0.09, 0.18], "O63": [7.36, 5.79, 9.43], "O66": [4.93, 9.61, 7.79], "O70": [2.07, 4.67, 9.69], "O71": [7.01, 2.22, 6.61], "O74": [9.62, 7.03, 10.41], "Ta79": [8.62, 0.2, 3.83], "Ta80": [5.92, 4.75, 10.13], "Ta84": [1.41, 9.45, 5.77], "Ta85": [11.24, 3.46, 1.73], "Ta95": [7.66, 3.41, 2.1], "Ta96": [1.52, -0.09, 9.18], "Ta103": [8.36, 2.95, 7.68], "Ta104": [3.93, 7.92, 8.27], "C105": [10.18, 3.22, 9.38]}}]}